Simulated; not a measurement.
{"formula": "Sr3P3N7", "space_group": "P2/c", "property": "Bader charges", "method": {"name": "r²SCAN, with Bader's analysis of the density", "program": "our DFT code", "known_error": "In our tests on over 100 crystals, our DFT code's and VASP's mean charges of an element differed by 0.01 e in the median, and by about 0.3 e at most, in perchlorates, where our DFT code's match a calculation with all the electrons."}, "notes": ["Sites are numbered by element in the order of the structure's list, and are given only where an element's atoms differ by 0.05 e or more.", "A Bader charge is not an oxidation state: in a salt it's usually smaller, and in an alloy it also counts how the atoms share the space.", "Our own script averages the atoms' charges, and gives any maximum of the density on a bond between two like atoms of a non-metal or metalloid to those atoms.", "The remaining notes are on the crystal's structure and ground state.", "The gap in r²SCAN is typically 20 to 30% too narrow, by our tests."], "structure": {"cell": {"a": 6.897, "b": 7.439, "c": 7.09, "beta": 104.86}, "sites": [["Sr", "2e", 0, 0.0387, 0.25], ["Sr", "4g", 0.2371, 0.3964, 0.9497], ["P", "2f", 0.5, 0.1313, 0.25], ["P", "4g", 0.3257, 0.2068, 0.5754], ["N", "2f", 0.5, 0.7004, 0.25], ["N", "4g", 0.1094, 0.283, 0.5694], ["N", "4g", 0.3267, 0.014, 0.0996], ["N", "4g", 0.3826, 0.2669, 0.3667]], "relaxed_in": "r²SCAN", "starting_structure": "a calculated one from the Open Quantum Materials Database"}, "values": {"mean_charges_e": {"Sr": 1.56, "P": 3.57, "N": -2.2}, "charges_of_unlike_sites_e": {"N1": -2.23, "N2": -2.15, "N3": -2.22, "N4": -2.21}, "mean_basin_volumes_Å3": {"Sr": 17.4, "P": 3.4, "N": 16.2}}, "ground_state": {"method": "r²SCAN", "program": "our DFT code", "energy_above_hull_meV_per_atom": 0, "magnetic_order": "none"}, "run_times": {"this_property": ["Our DFT code, r²SCAN single point with Bader charges (26 atoms, 120 k-points): 20 s on 16 vCPUs (AMD EPYC)."]}}